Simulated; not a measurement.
{"formula": "BTe", "space_group": "R-3m", "property": "large polarons", "method": {"name": "r²SCAN+rVV10, by Fröhlich's model and Feynman's solution of it, from the band masses, the Born charges and the vibrations at Γ, with the response to a field in r²SCAN", "program": "dft", "known_error": "In our tests on six simple semiconductors and halides, the electrons' coupling lay within 20% of the value that follows from measurements in five (listed by Devreese, arXiv:cond-mat/0004497) and was half of it in CuCl (whose measured phonon we took from memory), and holes, edges of d or f bands and compounds of Pb, Bi or Po weren't tested."}, "notes": ["Spin–orbit coupling is left out. Where an edge is made of the levels of Te, other than s levels, it can change that carrier's mass severalfold, and the other values change with the mass.", "Masses are in electron masses, at the polar phonons' energy from each band edge, and α is the Fröhlich coupling. The model leaves out short-range forces, which can trap a carrier whatever its α.", "Here k is in the reciprocal vectors of the cell that is given.", "The remaining notes are on the crystal's structure and ground state.", "The gap in r²SCAN+rVV10 is typically 20 to 30% too narrow, by our tests.", "With spin–orbit coupling a gap in r²SCAN+rVV10 is usually too narrow, so it needn't be nearer the real one than the gap without."], "structure": {"cell": {"a": 3.572, "c": 22.511}, "sites": [["B", "6c", 0, 0, 0.0372], ["Te", "6c", 0, 0, 0.2507]], "relaxed_in": "r²SCAN+rVV10", "starting_structure": "a guess, made by putting other elements into a known structure and scaling its cell"}, "values": {"electron_frohlich_coupling": 0.011, "electron_polaron_binding_meV": 0.65, "electron_polaron_mass_m_e": 0.28, "hole_frohlich_coupling": 0.016, "hole_polaron_binding_meV": 1.0, "hole_polaron_mass_m_e": 0.55, "mean_longitudinal_polar_phonon_meV": 61}, "ground_state": {"method": "r²SCAN+rVV10", "program": "dft", "energy_above_hull_meV_per_atom": 130, "magnetic_order": "none"}, "notes_on_the_results": {"notes": ["ε∞ is 8.83 and ε₀ is 8.94, and 1/ε∞ − 1/ε₀, as a mean over directions, is 0.00128. The longitudinal polar modes that screen most lie at about 61 meV.", "Electrons, at the zone-boundary point k = (0.5, 0, 0.5): the conductivity mass is 0.28, and α uses ⟨√m⟩² = 0.33. Summed over the polar modes, α is 0.01, and with a mean phonon of 61 meV the length √(ħ/2mω) is 13.7 Å. The polaron is bound by 0.65 meV, and its mass is 0.28. With the band's anisotropy, the coupling is taken to add to the polaron's mass as α = 0.01 would in a round band. By direction and band, the masses run from about 0.14 to 0.80 or more, so one mass stands for them only roughly.", "Holes, at the zone-boundary point k = (0, 0, 1.5): the conductivity mass is 0.55, and α uses ⟨√m⟩² = 0.67. Summed over the polar modes, α is 0.02, and with a mean phonon of 61 meV the length √(ħ/2mω) is 9.7 Å. The polaron is bound by 1.0 meV, and its mass is 0.55. With the band's anisotropy, the coupling is taken to add to the polaron's mass as α = 0.02 would in a round band. By direction and band, the masses run from about 0.24 to 1.3 or more, so one mass stands for them only roughly."]}, "run_times": {"this_property": ["r²SCAN+rVV10 finite-difference Γ-point phonons with their ground state (4 atoms, 242 k-points): 12 s on 16 vCPUs (Intel Xeon).", "r²SCAN DFPT permittivity and Born charges with their ground state (4 atoms, 242 k-points, 800-point k-mesh for the density and further k-points of its own for the field's response): 57 s on 4 vCPUs (AMD EPYC).", "r²SCAN+rVV10 single point with band energies, 5 runs (4 atoms, 121 k-points): from 7 s (bands at 6 k-points) to 11 s (bands at 98 k-points) on 4 vCPUs (Intel Xeon), summing to 41 s.", "Together these used 9.7 vCPU-minutes."]}}